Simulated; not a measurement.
{"formula": "Mg2TeS4", "space_group": "Fdd2", "property": "effective masses", "method": {"name": "r²SCAN without spin–orbit coupling or phonons, as the bare bands' conductivity masses, averaged over each edge's carriers at 300 K", "program": "The DFT code and BoltzTraP2 26.3.1", "known_error": "In our tests against HSE06 with spin–orbit coupling, r²SCAN's mean masses were 8% off for the electrons of 12 semiconductors and 13% off for the holes of nine, which were mostly too light."}, "notes": ["A carrier's mass is the harmonic mean over directions.", "The distance to the next band is the least at one k-point, among the states within 0.1 eV of the edge.", "Spin–orbit coupling on its heavy atoms can change the masses markedly.", "Coordinates of k are in the reciprocal axes of the conventional cell.", "The remaining notes are on the crystal's structure and ground state.", "The gap in r²SCAN is typically 20 to 30% too narrow, by our tests.", "With spin–orbit coupling a gap in r²SCAN is usually too narrow, so it needn't be nearer the real one than the gap without."], "values": {"electron_mass_mₑ": 0.44, "electron_masses_by_direction_mₑ": {"along b": 0.32, "along a": 0.41, "along c": 0.79}, "electron_density_of_states_mass_mₑ": 0.71, "effective_density_of_conduction_states_at_300_K_per_cm3": 1.5e+19, "conduction_bottom_at": "near k = (0.67, 0, 0)", "distance_to_the_next_conduction_band_eV": 0.17, "hole_mass_mₑ": 1.0, "hole_masses_by_direction_mₑ": {"along c": 0.69, "along b": 1.2, "along a": 1.4}, "hole_density_of_states_mass_mₑ": 1.5, "effective_density_of_valence_states_at_300_K_per_cm3": 4.7e+19, "valence_top_at": "near k = (0, 0, 0.54)", "distance_to_the_next_valence_band_eV": 0.68}, "structure": {"cell": {"a": 12.278, "b": 13.174, "c": 7.473}, "sites": [["Mg", "16b", 0.026, 0.245, 0], ["Te", "8a", 0, 0, 0.2184], ["S", "16b", 0.1126, 0.3324, 0.2686], ["S", "16b", 0.122, 0.3379, 0.7459]], "relaxed_in": "r²SCAN", "starting_structure": "a calculated one from the Alexandria database"}, "ground_state": {"method": "r²SCAN", "program": "dft", "energy_above_hull_meV_per_atom": 92, "magnetic_order": "none"}, "run_times": {"this_property": ["r²SCAN single point with band energies, 2 runs (14 atoms, 32 k-points): 10 s (bands at 2 k-points) and 20 s (bands at 46 k-points) on 4 vCPUs (AMD EPYC).", "r²SCAN single point with band energies, 5 runs (14 atoms, 32 k-points): from 15 s (bands at 117 k-points) to 28 s (bands at 320 k-points) on 16 vCPUs (AMD EPYC), summing to 1.8 min.", "BoltzTraP2, band interpolation and Boltzmann transport (14 atoms, 4 bands, 656 irreducible k-points): 24 s on 4 vCPUs (AMD EPYC).", "Together these used 33 vCPU-minutes."]}}